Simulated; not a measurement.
{"fragment": "CCHCH(O)CH2CC", "formula": "C6H4O", "face": "W(110)", "about": "Part of a network of reactions for the thermal atomic layer deposition of W on itself. The slab was cut from the crystal at rev-vdW-DF2's lattice (a = 3.172 Å), and is 6.7 Å thick, with its lowest 50% of atoms held. In rev-vdW-DF2's tests of this slab with Cl, CO and an adatom, a finer k-mesh than the energies' moved an energy of adsorption by up to 0.04 eV (2.1%), a wider cell (where the site was the same) by 0.010 eV (0.5%), and more held layers by 0.02 eV (0.8%), where the percentages are of those energies' mean size.", "method": "Plane-wave PAW DFT. rev-vdW-DF2 made the structures and vibrations, from starts that learned potentials proposed, and r²SCAN+rVV10, optB88-vdW and RPBE are single points on those structures. optB88-vdW is close kin to rev-vdW-DF2, so their agreement shows little, and RPBE has no dispersion, so it binds large fragments too weakly. A star marks what is adsorbed. Each fragment is alone in its cell on a clean face, where a film that grows is crowded and rough. Energies are electronic, with no zero-point energy unless they say so. The slab is W64, with its lowest 32 atoms held, in a cell of 1.14 nm² by 22.5 Å, with a dipole correction. Its k-mesh is 3×3 for structures and 3×3 for energies, which are extrapolated from a Gaussian smearing of 0.2 eV. Each energy had a search for lower electronic states. rev-vdW-DF2's also tested for a magnet, and the other methods have spin only where it found one. Free molecules and solids were relaxed in rev-vdW-DF2 too, in cells and meshes of their own, and each method has one cutoff for them and the slab. Atoms count as bonded within 1.22 times the sum of their covalent radii plus 0.1 Å, and hollows of different stacking aren't told apart. Wavenumbers are with the slab held still, so by the reduced mass the stretch of a bond to one of its atoms is too low, by up to about half where that atom is much the lighter.", "search": "The learned potential PET-MAD relaxed 112 starts, which were made by docking it at random sites. It then tried 96 changes to the lowest. Another learned potential relaxed 144 more starts. DFT relaxed 5 of the proposed structures.", "known_errors": ["Against 9 binding energies of H, O and small molecules on Ru, Rh and Ir, derived from measurements, the mean absolute error was 0.33 eV (29% of the mean size) in rev-vdW-DF2, 0.49 (43%) in r²SCAN+rVV10, 0.33 (29%) in optB88-vdW and 0.29 (25%) in RPBE. In rev-vdW-DF2, all of them were too strong. RPBE's error is mostly that of NH₃ and two alkanes, which it binds too weakly or not at all. In rev-vdW-DF2, 7 differences between them of over 0.2 eV (0.61 on average) were 25% off, and 100% had the right sign. So rev-vdW-DF2 missed our pass mark (0.2 eV and 25%, with differences under 50% off and 85% right in sign). Trends between faces are barely tested. No measured case had a halogen, a precursor or a large ligand, or was on Mo or a compound.", "A random 75 early fragments were searched again, about three times as hard and from another seed. In rev-vdW-DF2 that found a state over 0.1 eV lower (3% of a mean formation energy) in 6 of them, by at most 0.8 eV. The larger ones among them had had about 50 to 65 starts on PET-MAD, where later ones have 112."], "first_starts_that_became_something_else_on_PET-MAD": {"CCHC(O)CH2CC* + H*": 23, "CCCH2CHO* + CHC*": 5, "cyclo[CCCCH2CH(O)CH]*": 3, "cyclo[CCCH2CH(CHC)O]*": 1, "others": 2}, "formation_energy_eV": {"reaction": "6 CH4(g) + H2O(g) → CCHCH(O)CH2CC* + 11 H2(g)", "rev-vdW-DF2": 3.22, "r²SCAN+rVV10": 3.6, "optB88-vdW": 3.35, "RPBE": 5.67, "range": "2.45 eV, 62% of their mean size (0.38 eV without RPBE)", "signs": "agree"}, "in_rev-vdW-DF2": {"bonded": "C to 3 W (×3); O to 2 W; C to 1 W", "bonds_to_the_slab_Å": {"C1–W(s)": [2.04, 2.18, 2.19], "C2–W(s)": [2.19, 2.26, 2.46], "O8–W(s)": [2.09, 2.13], "C9–W(s)": [2.33], "C11–W(s)": [2.08, 2.19, 2.2]}, "own_bonds_Å": {"C1–C2": 1.42, "C2–C3": 1.53, "C3–C6": 1.54, "C6–O8": 1.46, "C6–C9": 1.52, "C9–C11": 1.43}, "bader_charge_e": -3.0, "bader_charges_e": {"C1": -0.91, "C2": -0.55, "C3": 0.05, "C6": 0.43, "O8": -1.08, "C9": -0.18, "C11": -0.89}, "work_function_eV": {"clean": 5.02, "with_it": 4.5}, "d_band_centre_of_the_bonded_atoms_when_clean_eV": 0.0, "largest_move_of_a_slab_atom_Å": 0.13, "wavenumbers_cm-1": "166 231 259 334 351 365 395 409 436 478 488 559 620 672 712 770 786 863 910 957 1016 1133 1158 1218 1235 1245 1284 1293 1397 2882 2928 2970 2998", "poses_and_their_eV_above_it_on_the_structures_mesh": [["C to 3 W (×3); O to 2 W; C to 1 W", 0.0], ["C to 3 W (×3); O to 2 W; C to 1 W", 0.1], ["C to 3 W (×3); O to 3 W; C to 1 W", 0.22], ["C to 3 W (×2); C to 2 W; O to 2 W; C to 1 W", 0.51]], "structure_Å": "C1 0.00 0.00 1.36; C2 1.23 -0.67 1.60; C3 2.02 -0.68 2.91; H4 1.86 0.28 3.44; H5 1.64 -1.48 3.57; C6 3.53 -0.91 2.68; H7 3.96 -1.34 3.60; O8 3.65 -1.94 1.66; C9 4.42 0.24 2.23; H10 4.48 1.08 2.93; C11 5.53 -0.05 1.38; W(s) -0.38 -1.74 0.08; W(s) -1.35 0.89 0.12; W(s) 1.44 0.92 0.00; W(s) 2.33 -1.76 0.05; W(s) 5.09 -1.78 0.10; W(s) 4.12 0.96 0.03; W(s) 6.89 0.86 0.09"}, "run_times": ["a search for a fragment's poses with the learned potential PET-MAD (75 atoms): 482 s on 16 vCPUs (AMD EPYC).", "relaxations with a learned potential, and not DFT (75 atoms): 24 s on one shared H100.", "rev-vdW-DF2 relaxation of a slab, 6 runs (64 to 75 atoms): 78 to 512 s each on 16 vCPUs (AMD EPYC, Intel Xeon).", "rev-vdW-DF2 single point on a slab, with a search for lower electronic states, 3 runs (64 to 75 atoms): 35 to 379 s each on 16 vCPUs (AMD EPYC).", "r²SCAN+rVV10 single point on a slab, with a search for lower electronic states, 2 runs (64 to 75 atoms): 129 to 196 s each on 16 vCPUs (AMD EPYC, Intel Xeon).", "optB88-vdW single point on a slab, with a search for lower electronic states, 2 runs (64 to 75 atoms): 64 to 75 s each on 16 vCPUs (AMD EPYC).", "RPBE single point on a slab, with a search for lower electronic states, 2 runs (64 to 75 atoms): 36 to 58 s each on 16 vCPUs (AMD EPYC, Intel Xeon).", "rev-vdW-DF2 force constants of an adsorbate by finite differences in the DFT code, 2 runs (75 atoms): 1,928 to 2,007 s each on 16 vCPUs (Intel Xeon)."]}